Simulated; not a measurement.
{"formula": "CdZnS2", "space_group": "P-4m2", "property": "doping limits", "method": {"name": "r²SCAN supercells of the charged native defects, at one k-point, corrected for their size, and set against HSE06's band edges", "program": "VASP 6.6.1, with our DFT code for the band edges and the permittivity, and pydefect 0.10.1 for the correction", "known_error": "Where two crystals' limits differed by 0.75 eV or more, the one with the lower value had reached the higher measured carrier density in 26 of 26 p-type pairs, mostly against three oxides, and 36 of 47 n-type ones, and in wide gaps the limits can be too hopeful by 0.7 eV or more."}, "notes": ["A limit is the Fermi level at which the first of these native defects costs nothing, and says nothing of whether a dopant dissolves or is shallow.", "The remaining notes are on the crystal's structure and ground state.", "The gap in r²SCAN is typically 20 to 30% too narrow, by our tests."], "caution": "Some of these results are doubtful; see the notes after them.", "values": {"host_band_gap_eV": 2.54, "p_type_limit_above_valence_band_eV": -0.08, "n_type_limit_below_conduction_band_eV": -0.44, "growth_for_these_limits": "the best for each doping"}, "structure": {"cell": {"a": 3.953, "c": 5.709}, "sites": [["Cd", "1a", 0, 0, 0], ["Zn", "1c", 0.5, 0.5, 0.5], ["S", "2g", 0, 0.5, 0.276]], "relaxed_in": "r²SCAN", "starting_structure": "a calculated one from the Materials Project"}, "ground_state": {"method": "r²SCAN", "program": "our DFT code", "energy_above_hull_meV_per_atom": 20, "magnetic_order": "none"}, "notes_on_the_results": {"notes": ["The limits are from vacancies of Cd, Zn and S; interstitial Cd, Zn and S; the antisites S on Cd, S on Zn, Cd on S and Zn on S. Net charges are in brackets, with any spin. With its electrons paired, each is taken at its usual charges, or, if it has none, at growing charges of both signs, up to one that is too great for it, and beyond 4 only as far as its ions' full charges lead. Unpaired electrons are tried where one of those states has a level for them. A listed state needn't be the defect's stable one anywhere in the gap, and at a high charge may include carriers that the host traps beside it. The supercell has 48 atoms, and its images lie 10.5 Å apart. There, at one k-point, VASP relaxed 48 defect structures with PBEsol, and then, with r²SCAN, each defect's best at each charge that it held. A relaxation stops, often at its first step in the second functional, once it is predicted to gain under 4 meV more in the first or 8 meV in the second, and that gain is counted. One that runs out of steps may have up to 50 meV left. The size correction (after Kumagai and Oba) uses a static permittivity of 8.8 to 9.1 by axis.", "Aligned by the mean electrostatic potential, HSE06's valence-band top lies 0.42 eV below r²SCAN's, and its conduction-band bottom 0.20 eV above r²SCAN's, whose gap is 1.92 eV with the supercell's settings. The chemical potentials are bounded by the crystal's competing phases, calculated in our DFT code with r²SCAN at 0 K. Any lower form of its own formula is ignored. These energies put the crystal 20 meV per atom above its competing phases, which is within the functional's error, so the chemical potentials are those at which those phases coexist.", "p-type limit: −0.08 eV, counted from the valence-band top into the gap, and so inside the band. Only with the Fermi level there would interstitial Zn (2+) cost nothing. In a gap this wide, the error in that edge leaves it open whether p-type doping is hindered. This is with chemical potentials, counted from the elements at 0 K, of −1.62 eV for Cd, −1.96 eV for Zn and 0.00 eV for S, in equilibrium with elemental S, solid CdS from the Materials Project and solid ZnS from the Materials Project.", "In that growth, with the Fermi level at the valence-band top, the formation energies, in the order in which the donors would pin it, are 0.17 eV for interstitial Zn (2+), 0.58 eV for the S vacancy (2+), 0.84 eV for interstitial Cd (2+), 1.50 eV for S on Cd (3+, spin 1/2), 1.10 eV for S on Cd (2+), 1.71 eV for S on Zn (3+, spin 1/2), 2.47 eV for S on Cd (4+), 2.55 eV for Zn on S (4+), 1.27 eV for S on Zn (2+), 2.77 eV for S on Zn (4+), 2.87 eV for Cd on S (4+), 2.55 eV for Cd on S (3+, spin 1/2), 2.88 eV for Zn on S (3+, spin 1/2), 1.13 eV for S on Cd (+, spin 1/2), 2.31 eV for Cd on S (2+), 1.36 eV for S on Zn (+, spin 1/2), 3.02 eV for Zn on S (2+), 3.96 eV for Cd on S (+, spin 1/2) and 4.61 eV for Zn on S (+, spin 1/2). Interstitial Zn (2+) has 4 S at 2.33 Å.", "n-type limit: −0.44 eV, counted from the conduction-band bottom into the gap, and so inside the band. Only with the Fermi level there would the Cd vacancy (2−) cost nothing. This is with chemical potentials, counted from the elements at 0 K, of 0.00 eV for Cd, −0.34 eV for Zn and −1.62 eV for S, in equilibrium with elemental Cd, solid CdS from the Materials Project and solid ZnS from the Materials Project.", "In that growth, with the Fermi level at the conduction-band bottom, the formation energies, in the order in which the acceptors would pin it, are 0.87 eV for the Cd vacancy (2−), 0.88 eV for the Zn vacancy (2−), 2.02 eV for the S vacancy (2−), 6.29 eV for Cd on S (4−), 3.27 eV for Zn on S (2−), 3.32 eV for Cd on S (2−), 6.77 eV for Zn on S (4−), 5.11 eV for Cd on S (3−, spin 1/2), 3.65 eV for interstitial S (2−), 2.10 eV for the S vacancy (−, spin 1/2), 2.64 eV for Cd on S (−, spin 1/2), 2.74 eV for the Cd vacancy (−, spin 1/2), 2.76 eV for Zn on S (−, spin 1/2), 2.83 eV for the Zn vacancy (−, spin 1/2) and 3.39 eV for interstitial S (−, spin 1/2). Around the Cd vacancy (2−), its 4 nearest S (at first 2.53 Å away) move about 0.15 Å inwards.", "HSE06 often falls short in a gap this wide. DD-RSH-CAM, a hybrid whose exact exchange follows the crystal's screening in r²SCAN, puts the band edges 3.2 eV apart, by our DFT code and without spin–orbit coupling. With its edges in place of HSE06's, the same defects would give a p-type limit of 0.30 eV and an n-type limit of −0.21 eV. In our tests on four oxides and nitrides, published n-type limits lay within about 0.2 eV of DD-RSH-CAM's, and three p-type ones between the two hybrids'.", "Zn on S (3−) is left out, since it doesn't hold that charge here, and gives electrons to the conduction band or to distant atoms. A hole or an electron in a wide orbital that is made of a band's own states is taken to move with that band's edge from r²SCAN to HSE06. The formation energies above include that change, which is 0.20 eV for the S vacancy (−, spin 1/2), 0.42 eV for the Cd vacancy (−, spin 1/2) and 0.42 eV for the Zn vacancy (−, spin 1/2).", "The remaining notes are on the crystal's structure and ground state.", "Another structure of this formula, one built by analogy in space group I-42d, lies 12 meV per atom below the crystal."]}, "run_times": {"this_property": ["Our DFT code, r²SCAN single point (4 atoms, 96 k-points): 2 s on 4 vCPUs (Intel Xeon).", "Our DFT code, HSE06 single point (4 atoms, 108 k-points): 6 s on 16 vCPUs (Intel Xeon).", "Our DFT code, r²SCAN single point with band energies (4 atoms, 216 k-points, bands at 4 k-points): 4 s on 4 vCPUs (Intel Xeon).", "Our DFT code, r²SCAN DFPT Γ-point phonons, permittivity and Born charges with their ground state (4 atoms, 150 k-points, 600-point k-mesh for the field's response in a reduced basis): 1.7 min on 4 vCPUs (Intel Xeon).", "pydefect, finite-size charge corrections, 82 runs: 2 to 4 s each on 4 vCPUs, summing to 3.6 min.", "Our DFT code, r²SCAN DFPT permittivity and Born charges with their ground state (4 atoms, 150 k-points, 600-point k-mesh for the field's response in a reduced basis): 75 s on 4 vCPUs (Intel Xeon).", "Our DFT code, RPA@r²SCAN dielectric matrix at one q-point with its ground state (4 atoms, 4 k-points, 801 empty bands, 150 eV screening cutoff): 10 s on 4 vCPUs (Intel Xeon).", "Our DFT code, DD-RSH-CAM single point (4 atoms, 108 k-points): 38 s on 16 vCPUs (Intel Xeon).", "Its runs, timed or not, include those on the perfect crystal, and any on an element, but not those behind its hull of competing phases."]}}